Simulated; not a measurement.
{"formula": "La2Y6Mg", "space_group": "Pnnm", "property": "electric field gradients and quadrupole couplings", "method": {"name": "r²SCAN", "program": "dft", "known_error": "These runs use the DFT code's usual PAW data, as the ground state did."}, "notes": ["The gradients are for atoms at rest. Vzz is the tensor's principal value of largest size. A coupling is the size of eQVzz/h, for the isotope's tabulated quadrupole moment Q (Stone, IAEA, INDC(NDS)-0833, 2021). A site's number counts its element's sites in the structure's order."], "caution": "Some of these results are doubtful; see the notes after them.", "values": {"sites": {"La": {"Vzz_1e21_V_per_m2": -4.75, "asymmetry": 0.59, "isotope": "139La", "quadrupole_coupling_size_MHz": 23.7, "highest_NQR_line_MHz": 4.89}, "Y1": {"Vzz_1e21_V_per_m2": 3.18, "asymmetry": 0.8}, "Y2": {"Vzz_1e21_V_per_m2": 3.4, "asymmetry": 0.28}, "Y3": {"Vzz_1e21_V_per_m2": 2.67, "asymmetry": 0.79}, "Mg": {"Vzz_1e21_V_per_m2": -0.4, "asymmetry": 0.03, "isotope": "25Mg", "quadrupole_coupling_size_MHz": 1.94, "highest_NQR_line_MHz": 0.583}}}, "structure": {"cell": {"a": 10.126, "b": 10.468, "c": 5.594}, "sites": [["La", "4g", 0.3038, 0.2622, 0], ["Y", "4g", 0.0223, 0.672, 0], ["Y", "4g", 0.3267, 0.9394, 0], ["Y", "4g", 0.3621, 0.6094, 0], ["Mg", "2a", 0, 0, 0]], "relaxed_in": "r²SCAN", "starting_structure": "a calculated one from the Alexandria database"}, "ground_state": {"method": "r²SCAN", "program": "dft", "energy_above_hull_meV_per_atom": 94, "magnetic_order": "antiferromagnetic", "kind_of_order_is_decided_in_this_method": false}, "notes_on_the_results": {"notes": ["At Y1, Y2, Y3 and Mg, a coarser mesh of k-points may change the gradient by up to a quarter, or by 0.04 × 10²¹ V/m² where it is small.", "The gradients are those of the magnetic state, whose order, uneven filling of the orbitals or slight distortion can give a site a gradient or an asymmetry that the structure's symmetry forbids. Where it makes a site's atoms differ, the largest is given. Vzz runs from −4.75 to +3.97 at La, from +2.94 to +3.18 at Y1, from +2.11 to +3.40 at Y2, from +2.36 to +2.67 at Y3 and from −0.40 to +0.37 at Mg. An NQR line leaves out the hyperfine field of that order, which would split it.", "Where the asymmetry is near 1, Vzz's sign and axis say little.", "The remaining notes are on the crystal's structure and ground state.", "The magnetic order is undecided, since the lowest states are too close to rank with confidence. DFT often gives a metal weak moments that the real one lacks, so this one's may not be real.", "In its magnetic order, a distortion strains the crystal by up to 1.2% and shifts atoms by up to 0.07 Å, which is averaged out in the structure that is given."]}, "run_times": {"this_property": ["r²SCAN single point with electric field gradients (36 atoms, 90 k-points, spin-polarised): 10 min on 16 vCPUs (Intel Xeon).", "r²SCAN single point with electric field gradients on a coarser k-mesh as a check (36 atoms, 48 k-points, spin-polarised): 10 min on 16 vCPUs (Intel Xeon).", "Together these used 5.5 vCPU-hours."]}}